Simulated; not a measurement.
{"formula": "NaSCN·2H2O", "space_group": "C2/c", "property": "Seebeck coefficient against doping and temperature", "of": {"carriers": "holes"}, "method": {"name": "Boltzmann equation at a constant relaxation time, on r²SCAN's bands with spin–orbit coupling and without rVV10", "program": "The DFT code and BoltzTraP2 26.3.1", "known_error": "In our only tests with gaps over 1 eV in r²SCAN, on three oxides and TiCoSb, whose gaps reach 2.2 eV, it fell short of all 14 measured coefficients, typically by a third. Our checks add no k-points between the lines that a note describes, so a value can occasionally be off by several times what they show, above all where many bands cross near an edge, as in a supercell."}, "notes": ["Each mass is that of one parabolic band with as many holes and the same conductivity or Seebeck coefficient.", "While one sign of carrier conducts, the coefficient depends on how the relaxation time changes with energy, and not on its length. The second set of values has scattering in proportion to the density of states, which in doped crystals missed measurements by more, nearly always falling short, and sometimes had the wrong sign.", "The highest power factor is sought among the dopings of 10¹⁷ to 10²¹ per cm³ that give the coefficient the carriers' own sign, and leave the Fermi level within 0.5 eV of the gap.", "Doping only moves the Fermi level in the static crystal's bands, which is crude at 10²¹ per cm³. Phonon drag and polarons are left out, and whether the crystal can be so doped or so heated isn't calculated.", "The remaining notes are on the crystal's structure and ground state.", "The gap in r²SCAN+rVV10 is typically 20 to 30% too narrow, by our tests."], "caution": "Some of these results are doubtful; see the notes after them.", "structure": {"cell": {"a": 11.972, "b": 13.67, "c": 6.222, "beta": 110.73}, "sites": [["Na", "4e", 0, 0.0661, 0.25], ["Na", "4e", 0, 0.8033, 0.25], ["C", "8f", 0.2252, 0.0727, 0.7051], ["O", "8f", 0.1154, 0.1875, 0.1507], ["O", "8f", 0.1361, 0.3303, 0.7426], ["N", "8f", 0.1224, 0.0657, 0.6701], ["H", "8f", 0.1164, 0.255, 0.2019], ["H", "8f", 0.1238, 0.3776, 0.8492], ["H", "8f", 0.1243, 0.3676, 0.6026], ["H", "8f", 0.1996, 0.1756, 0.1743], ["S", "8f", 0.1312, 0.4204, 0.2418]], "relaxed_in": "r²SCAN+rVV10", "starting_structure": "a measured one from the Crystallography Open Database"}, "values": {"net_doping_per_cm3": [1e+18, 1e+19, 1e+20, 1e+21], "seebeck_coefficient_microvolt_per_K": {"300 K": [665, 467, 268, 72], "600 K": [730, 531, 333, 139], "900 K": [772, 574, 376, 180]}, "seebeck_coefficient_with_scattering_by_density_of_states_microvolt_per_K": {"300 K": [650, 452, 252, 47], "600 K": [706, 507, 308, 108], "900 K": [750, 552, 354, 158]}, "seebeck_coefficient_by_axis_microvolt_per_K": {"best conducting": {"300 K": [669, 470, 272, 73], "600 K": [730, 532, 334, 138], "900 K": [772, 573, 375, 179]}, "second": {"300 K": [null, null, null, null], "600 K": [null, null, null, 130], "900 K": [null, null, 365, 169]}, "third": {"300 K": [null, null, null, null], "600 K": [null, null, null, null], "900 K": [null, null, null, null]}}, "conductivity_over_relaxation_time_1e18_per_ohm_m_s": {"300 K": [0.0062, 0.062, 0.6, 4.2], "600 K": [0.0033, 0.033, 0.32, 2.5], "900 K": [0.0021, 0.021, 0.21, 1.7]}, "conductivity_over_relaxation_time_by_axis_1e18_per_ohm_m_s": {"best conducting": {"300 K": [0.014, 0.14, 1.3, 9.6], "600 K": [0.0075, 0.075, 0.73, 5.7], "900 K": [0.0047, 0.047, 0.46, 3.9]}, "second": {"300 K": [null, null, null, null], "600 K": [null, null, null, 1.6], "900 K": [null, null, 0.13, 1.0]}, "third": {"300 K": [null, null, null, null], "600 K": [null, null, null, null], "900 K": [null, null, null, null]}}, "fermi_level_below_the_valence_band_top_eV": {"300 K": [-0.16, -0.1, -0.04, 0.05], "600 K": [-0.37, -0.25, -0.13, 0.01], "900 K": [-0.59, -0.42, -0.24, -0.05]}, "conductivity_mass_in_electron_masses": {"300 K": [4.5, 4.5, 4.7, 6.8], "600 K": [8.5, 8.5, 8.7, 11], "900 K": [13, 13, 14, 16]}, "seebeck_mass_in_electron_masses": {"300 K": [3.8, 3.8, 3.6, 2.5], "600 K": [3.1, 3.1, 3.1, 2.7], "900 K": [2.9, 2.9, 2.9, 2.7]}, "highest_power_factor_over_relaxation_time_1e10_W_per_m_K2_s": {"300 K": 5.0, "600 K": 5.6, "900 K": 5.7}, "doping_at_that_power_factor_per_cm3": {"300 K": 2e+20, "600 K": 5e+20, "900 K": 8e+20}, "seebeck_coefficient_at_that_power_factor_microvolt_per_K": {"300 K": 194, "600 K": 196, "900 K": 196}, "gap_of_these_bands_eV": 4.57}, "ground_state": {"method": "r²SCAN+rVV10", "program": "dft", "energy_above_hull_meV_per_atom": 89, "magnetic_order": "none"}, "notes_on_the_results": {"notes": ["The bands have a gap of 4.57 eV, against a gap of 4.60 eV without spin–orbit coupling.", "Within 0.3 eV of their top, the valence bands have maxima at the zone-boundary point k = (0.5, 0.5, 0) (one valley), at Γ (one valley, 0.12 eV lower), at the zone-boundary point k = (0, 0, 0.5) (one valley, 0.14 eV lower) and at the zone-boundary point k = (1, 0, −0.5) (one valley, 0.28 eV lower). Here k is in the reciprocal axes of the conventional cell. Valleys with a barrier of under 15 meV between them count as one. Where two bands cross, the interpolation can make the crossing look like a valley.", "The sums count the calculated bands' states within 1.2 eV of the band edges, with BoltzTraP2's limit on the Fermi function's argument (fd._FD_XMAX) set to 60. For the second set, our script finds the mean squared velocity at each energy in bins of 0.005 meV, on up to eight randomly shifted k-meshes.", "BoltzTraP2 interpolated the bands from 1,126 k-points that symmetry leaves distinct, and misses further points near the edges by about 3 meV. The crystal's lattice planes lie up to 8.7 Å apart, so each k-point near a band edge was put on a line of 16 across the zone, at right angles to those planes. As a check, the sums were repeated with lines of half as many, with other random shifts. That changes the given tables of Seebeck coefficients and conductivities by 5% or less, with a coefficient's size taken as at least 86 μV/K and at most 500. Any that it changes by over 5%, or doesn't give, is null, as is an axis's coefficient wherever its conductivity is. So is any mass or power factor that rests on one, or itself changes by over 10%, or whose best doping isn't settled.", "The values without an axis are for grains of all orientations side by side. In so low a symmetry the axes are the conductivity's principal ones, which are found anew at each doping and temperature. It can conduct under 5% as well along the third as it does at best, so the coefficient there is of little use."]}, "run_times": {"this_property": ["r²SCAN single point (40 atoms, 24 k-points): 14 s on 4 vCPUs (AMD EPYC).", "r²SCAN single point (40 atoms, 90 k-points): 12 s on 16 vCPUs (AMD EPYC).", "r²SCAN single point with band energies, 2 runs (40 atoms, 24 k-points): 8 s (bands at 27 k-points) and 16 s (bands at 71 k-points) on 16 vCPUs (AMD EPYC).", "r²SCAN+SOC single point with band energies, 3 runs (40 atoms, 24 k-points): from 22 s (bands at 5 k-points) to 2.6 min (bands at 88 k-points) on 16 vCPUs (Intel Xeon), summing to 3.8 min.", "r²SCAN+SOC single point with band energies, 5 runs (40 atoms, 24 k-points): from 4.0 min (bands at 209 k-points) to 7.4 min (bands at 208 k-points) on 16 vCPUs (Intel Xeon), summing to 25 min.", "BoltzTraP2, band interpolation and Boltzmann transport, 2 runs (40 atoms, 15 bands): 23 s (554 irreducible k-points) and 26 s (1,126 irreducible k-points) on 4 vCPUs (Intel Xeon).", "BoltzTraP2, band interpolation and search for valleys (40 atoms, 15 bands, 89 irreducible k-points): 2 s on 4 vCPUs (Intel Xeon).", "Together these used 7.9 vCPU-hours."]}}